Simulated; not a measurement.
{"formula": "EuSnBr4", "space_group": "R-3m", "property": "plasma frequency and Fermi velocity", "method": {"name": "r²SCAN+rVV10", "program": "The DFT code and BoltzTraP2 26.3.1", "known_error": "In our tests on 28 metals, its plasma frequencies missed the measured ones by 13% in the median and were mostly too high, most of all in the magnets Fe and FeSn, at 1.7 and 2.6 times the measured."}, "notes": ["BoltzTraP2 interpolated the bands from 132 irreducible k-points. The sums over the Fermi surface are at 300 K, without spin–orbit coupling. The plasma frequency is Drude's, unscreened. All electrons are taken to have one mean free path λ, which isn't calculated. Correlations that make electrons heavier are left out.", "These are the figures of the magnetic order that is given, and can change much with that order.", "The remaining notes are on the crystal's structure and ground state.", "r²SCAN can make the volume of a compound of divalent Eu 5% too small."], "caution": "Some of these results are doubtful; see the notes after them.", "values": {"plasma_frequency_eV": 0.4, "rms_fermi_velocity_1e5_m_per_s": 1.32, "resistivity_times_mean_free_path_1e-16_ohm_m2": 629, "lowest_plasma_frequency_eV": 0.08, "highest_plasma_frequency_eV": 0.49, "resistivity_times_mean_free_path_along_best_axis_1e-16_ohm_m2": 427, "resistivity_times_mean_free_path_along_worst_axis_1e-16_ohm_m2": null, "spin_polarisation_of_current_percent": -14}, "structure": {"cell": {"a": 4.389, "c": 74.57}, "sites": [["Eu", "6c", 0, 0, 0.0835], ["Sn", "3a", 0, 0, 0], ["Sn", "3b", 0, 0, 0.5], ["Br", "6c", 0, 0, 0.1883], ["Br", "6c", 0, 0, 0.2715], ["Br", "6c", 0, 0, 0.355], ["Br", "6c", 0, 0, 0.4385]], "relaxed_in": "r²SCAN+rVV10", "starting_structure": "a calculated one, made by putting other elements into a structure from the Materials Project or the Crystallography Open Database and relaxing it with the learned potential PET-OMat"}, "ground_state": {"method": "r²SCAN+rVV10", "program": "dft", "energy_above_hull_meV_per_atom": 60, "magnetic_order": "ferromagnetic", "kind_of_order_is_decided_in_this_method": false}, "notes_on_the_results": {"notes": ["The plasma frequency is 0.49 eV in the ab plane and 0.08 along c, with a root mean square of 0.40.", "The resistivity times λ is 427 × 10⁻¹⁶ Ω m² in the ab plane and 11000 along c, with a harmonic mean of 629. A product of over 999 isn't given as a value, since it is only rough, and the k-mesh's noise can make it far too low.", "The mean plasma frequency is 0.27 eV for the majority spin and 0.31 eV for the minority spin, which add in squares. In these sums the two spins have 0.10 and 0.02 states per eV and atom, with root-mean-square velocities of 0.94 and 2.56 × 10⁵ m/s. With one relaxation time, the current's spin polarisation is 14%, in favour of the minority spin.", "A plasma frequency under 0.2 eV may be mostly the k-mesh's noise.", "r²SCAN+rVV10 puts europium's filled 4f states too high, so the real crystal may be a semiconductor, with no Fermi surface.", "In this method it has few carriers, whose number rests on a slight overlap of the bands, so these figures are only rough.", "The remaining notes are on the crystal's structure and ground state.", "Another structure of this formula, one from Alexandria in space group P2/m, lies 5 meV per atom below the crystal.", "The magnetic order is undecided, since the lowest states are too close to rank with confidence.", "r²SCAN puts europium's filled 4f states too high, which often closes a gap, and then makes its magnetic order unreliable. In that functional the crystal's electrons nearly fill whole bands, so the real one may well be a semiconductor.", "Spin–orbit coupling takes the ground state's density of states at the Fermi level from 0.17 to 0.83 per eV per atom. So large a change may come from a sharp peak, and is then unreliable.", "r²SCAN+rVV10 can choose the wrong magnetic order in a metal."]}, "run_times": {"this_property": ["r²SCAN+rVV10 single point with band energies, 5 runs (12 atoms, 242 k-points, spin-polarised): from 13 s (bands at 30 k-points) to 2.3 min (bands at 320 k-points) on 16 vCPUs, summing to 4.7 min.", "BoltzTraP2, band interpolation and Boltzmann transport, 3 runs (12 atoms, 18 bands): from 5 s (132 irreducible k-points) to 7 s (30 irreducible k-points) on 4 vCPUs (AMD EPYC), summing to 18 s.", "Together these used 76 vCPU-minutes."]}}